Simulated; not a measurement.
{"formula": "C20H14N2O8", "space_group": "P-1", "property": "point defect", "of": {"defect": "O vacancy", "site": ["O", "2i", 0.4095, 0.4147, 0.3936]}, "method": {"name": "DD-RSH-CAM supercell at one k-point, with the atoms held where r²SCAN+rVV10 left them after a search in PBEsol, and corrected for its size", "program": "VASP 6.6.1, with our DFT code for the band gap and the permittivities, and pydefect 0.10.1 for the correction", "known_error": "Seven anion vacancies' levels were 0.2 eV from measured ones on average."}, "notes": ["Charges from +2 to −2 were calculated, in a supercell of 132 atoms whose images lie 10.9 Å apart. There, at one mean-value k-point, away from Γ, VASP relaxed 15 defect structures with PBEsol, and then, with r²SCAN+rVV10, the best at each charge that the defect held. A relaxation stops, often at its first step in the second functional, once it is predicted to gain under 4 meV more in the first or 8 meV in the second, and that gain is counted. One that runs out of steps may have up to 50 meV left. The size correction (after Kumagai and Oba) uses a static permittivity of 3.3 to 8.5 by axis. Of three sites it is on the one that is lowest at a charge of 0, by 0.17 and 1.67 eV in PBEsol. Its other charges were started only there, and on another site its levels may differ. Of the four sites that O has, only three were calculated.", "Only the nearest neighbours are listed, so longer bonds may be left out.", "In our tests on nine oxides of Zn, Cd or main-group metals, DD-RSH-CAM's gap was always wider than the measured one, by 0.7 eV on average. So this gap may be too wide, and levels may lie nearer one edge or both than is given."], "caution": "Some of these results are doubtful; see the notes after them.", "values": {"host_band_gap_eV": 3.99, "stable_charges": [0], "transition_levels": []}, "structure": {"cell": {"a": 3.629, "b": 10.012, "c": 12.196, "alpha": 67.95, "beta": 83.53, "gamma": 84.18}, "sites": [["C", "2i", 0.034, 0.2123, 0.2861], ["C", "2i", 0.0462, 0.659, 0.321], ["C", "2i", 0.0966, 0.9774, 0.4589], ["C", "2i", 0.1134, 0.7295, 0.1888], ["C", "2i", 0.1142, 0.29, 0.1677], ["C", "2i", 0.1684, 0.0673, 0.3347], ["C", "2i", 0.2879, 0.5373, 0.3171], ["C", "2i", 0.3677, 0.6018, 0.1907], ["C", "2i", 0.3788, 0.0071, 0.2588], ["C", "2i", 0.4502, 0.0898, 0.1403], ["H", "2i", 0.015, 0.4016, 0.1253], ["H", "2i", 0.1345, 0.7344, 0.6615], ["H", "2i", 0.2092, 0.8664, 0.4832], ["H", "2i", 0.2754, 0.3869, 0.4774], ["H", "2i", 0.3796, 0.2961, 0.0092], ["H", "2i", 0.3846, 0.9501, 0.9219], ["H", "2i", 0.4926, 0.8962, 0.2929], ["O", "2i", 0.005, 0.8409, 0.1117], ["O", "2i", 0.1418, 0.3043, 0.6015], ["O", "2i", 0.4095, 0.4147, 0.3936], ["O", "2i", 0.4344, 0.4323, 0.8861], ["N", "2i", 0.3186, 0.2281, 0.0985]], "relaxed_in": "r²SCAN+rVV10", "starting_structure": "a measured one from the Crystallography Open Database"}, "ground_state": {"method": "r²SCAN+rVV10", "program": "our DFT code", "energy_above_hull_meV_per_atom": 295, "magnetic_order": "none"}, "notes_on_the_results": {"notes": ["VASP then ran DD-RSH-CAM on one of the defect's structures and on the perfect cell, with the atoms held. Those are the states that were stable in r²SCAN or might become so, and the hybrid hasn't tested any other charge. The valence-band top is the perfect cell's highest level, moved by r²SCAN's step from its k-point to the true top, and the gap of 4.0 eV is DD-RSH-CAM's by our DFT code. DD-RSH-CAM's share of exact exchange falls from 100% at short range to 31% at long range, which is the inverse of the crystal's electronic permittivity, and is half way between at 0.4 Å.", "The defect is neutral at every Fermi level, with no level found in the gap. No positive state was found to be stable in the gap. No negative state was found to be stable in the gap.", "Counting from the valence-band top, the study from r²SCAN+rVV10's energies, in HSE06's gap of 2.3 eV, has no level in the gap.", "At a charge of 0, one H atom nearby moves 1.0 Å, into the empty site, and then has 1 C at 1.08 Å.", "At a charge of 0, DD-RSH-CAM leaves a force of 0.9 eV/Å, net of any in the perfect cell, on an atom, so that state might gain up to some tenths of an eV by relaxing.", "The remaining notes are on the crystal's structure and ground state.", "Its volume ends 6% smaller than in the measured structure from which it began. The calculation leaves out thermal and zero-point expansion.", "In our tests on crystals of molecules, so narrow a gap in r²SCAN+rVV10 was typically 25 to 40% narrower than HSE06's, which may itself be too narrow."]}, "run_times": {"this_property": ["Our DFT code, r²SCAN DFPT permittivity and Born charges with their ground state (44 atoms, 60 k-points, further k-points of its own for the field's response): 21 s on 16 vCPUs (AMD EPYC).", "Our DFT code, RPA@r²SCAN dielectric matrix at one q-point with its ground state (44 atoms, 3 k-points, 1,699 empty bands, 150 eV screening cutoff): 68 s on 16 vCPUs (Intel Xeon).", "Our DFT code, DD-RSH-CAM single point (44 atoms, 48 k-points): 4.0 min on 32 vCPUs (Intel Xeon).", "Our DFT code, DD-RSH-CAM's screened stand-in single point with band energies (44 atoms, 48 k-points, bands at 2 k-points): 5.1 min on 32 vCPUs (Intel Xeon).", "Our DFT code, r²SCAN single point, 2 runs (44 atoms): 5 s (32 k-points) and 15 s (108 k-points) on 16 vCPUs (AMD EPYC).", "Our DFT code, r²SCAN single point with band energies, 3 runs (44 atoms): from 5 s (48 k-points, bands at 4 k-points) to 20 s (32 k-points, bands at 106 k-points) on 16 vCPUs (AMD EPYC), summing to 37 s.", "Our DFT code, HSE06 single point with band energies (44 atoms, 48 k-points, bands at 2 k-points): 3.6 min on 32 vCPUs (Intel Xeon).", "Our DFT code, r²SCAN DFPT Γ-point phonons, permittivity and Born charges with their ground state (44 atoms, 60 k-points, further k-points of its own for the field's response): 96 s on 16 vCPUs (AMD EPYC).", "pydefect, finite-size charge corrections, 10 runs: 2 to 3 s each on 4 vCPUs (AMD EPYC), summing to 26 s.", "Its runs, timed or not, include those on the perfect crystal, and the semilocal search for the defect's structures."]}}